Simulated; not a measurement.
{"formula": "Bi4Ti3O12", "space_group": "Aea2", "property": "Seebeck coefficient against doping and temperature", "of": {"carriers": "holes"}, "method": {"name": "Boltzmann equation at a constant relaxation time, on HSE06's bands with spin–orbit coupling, as our own script fitted them to its levels and r²SCAN's", "program": "The DFT code and BoltzTraP2 26.3.1", "known_error": "In our only tests with gaps over 1 eV in r²SCAN, on three oxides and TiCoSb, whose gaps reach 2.2 eV, it fell short of all 14 measured coefficients, typically by a third."}, "notes": ["BoltzTraP2 interpolated the bands from 150 k-points that symmetry leaves distinct, and misses further points near the edges by about 3 meV.", "Each mass is that of one parabolic band with as many holes and the same conductivity or Seebeck coefficient.", "While one sign of carrier conducts, the coefficient depends on how the relaxation time changes with energy, and not on its length. The second set of values has scattering in proportion to the density of states, which in doped crystals missed measurements by more, nearly always falling short, and sometimes had the wrong sign.", "Doping only moves the Fermi level in the static crystal's bands, which is crude at 10²¹ per cm³. Phonon drag and polarons are left out, and whether the crystal can be so doped or so heated isn't calculated.", "The remaining notes are on the crystal's structure and ground state.", "With spin–orbit coupling a gap in r²SCAN is usually too narrow, so it needn't be nearer the real one than the gap without."], "caution": "Some of these results are doubtful; see the notes after them.", "values": {"net_doping_per_cm3": [1e+18, 1e+19, 1e+20, 1e+21], "seebeck_coefficient_microvolt_per_K": {"300 K": [679, 481, 284, 104], "600 K": [750, 552, 354, 161], "900 K": [788, 589, 391, 195]}, "seebeck_coefficient_with_scattering_by_density_of_states_microvolt_per_K": {"300 K": [643, 445, 248, 62], "600 K": [722, 523, 326, 142], "900 K": [774, 576, 379, 190]}, "seebeck_coefficient_by_axis_microvolt_per_K": {"a": {"300 K": [699, 501, 306, 142], "600 K": [785, 587, 389, 195], "900 K": [812, 614, 415, 215]}, "b": {"300 K": [630, 432, 236, 90], "600 K": [760, 564, 369, 208], "900 K": [884, 688, 492, 316]}, "c": {"300 K": [672, 474, 276, 87], "600 K": [732, 534, 336, 140], "900 K": [771, 573, 375, 179]}}, "conductivity_over_relaxation_time_1e18_per_ohm_m_s": {"300 K": [0.0074, 0.074, 0.73, 6.3], "600 K": [0.0057, 0.057, 0.57, 5.1], "900 K": [0.0047, 0.047, 0.46, 4.3]}, "conductivity_over_relaxation_time_by_axis_1e18_per_ohm_m_s": {"a": {"300 K": [0.0059, 0.059, 0.59, 6.0], "600 K": [0.0059, 0.059, 0.59, 5.9], "900 K": [0.0055, 0.055, 0.55, 5.4]}, "b": {"300 K": [7.3e-05, 0.00072, 0.0067, 0.037], "600 K": [4.6e-05, 0.00046, 0.0045, 0.038], "900 K": [4.7e-05, 0.00048, 0.0047, 0.048]}, "c": {"300 K": [0.016, 0.16, 1.6, 13], "600 K": [0.011, 0.11, 1.1, 9.3], "900 K": [0.0085, 0.085, 0.83, 7.3]}}, "fermi_level_below_the_valence_band_top_eV": {"300 K": [-0.15, -0.09, -0.03, 0.06], "600 K": [-0.35, -0.23, -0.11, 0.03], "900 K": [-0.57, -0.39, -0.21, -0.01]}, "conductivity_mass_in_electron_masses": {"300 K": [3.8, 3.8, 3.9, 4.4], "600 K": [4.9, 4.9, 5.0, 5.6], "900 K": [6.0, 6.0, 6.1, 6.6]}, "seebeck_mass_in_electron_masses": {"300 K": [4.2, 4.2, 4.2, 3.8], "600 K": [3.7, 3.7, 3.6, 3.4], "900 K": [3.3, 3.3, 3.2, 3.1]}, "highest_power_factor_over_relaxation_time_1e10_W_per_m_K2_s": {"300 K": 8.1, "600 K": 13, "900 K": 16}, "doping_at_that_power_factor_per_cm3": {"300 K": 4e+20, "600 K": 8e+20, "900 K": 1e+21}, "seebeck_coefficient_at_that_power_factor_microvolt_per_K": {"300 K": 164, "600 K": 180, "900 K": 195}, "gap_of_these_bands_eV": 3.42}, "structure": {"cell": {"a": 5.425, "b": 33.003, "c": 5.478}, "sites": [["Bi", "8b", 0.0006, 0.0662, 0], ["Bi", "8b", 0.023, 0.2114, 0.0219], ["Ti", "4a", 0, 0, 0.4551], ["Ti", "8b", 0.002, 0.3723, 0.9498], ["O", "8b", 0.0578, 0.1801, 0.4408], ["O", "8b", 0.0701, 0.4416, 0.9042], ["O", "8b", 0.2059, 0.3766, 0.6389], ["O", "8b", 0.2272, 0.11, 0.7009], ["O", "8b", 0.2387, 0.2501, 0.7443], ["O", "8b", 0.2454, 0.0092, 0.1687]], "relaxed_in": "r²SCAN", "starting_structure": "a calculated one from the Materials Project"}, "ground_state": {"method": "r²SCAN", "program": "dft", "energy_above_hull_meV_per_atom": 0, "magnetic_order": "none"}, "notes_on_the_results": {"notes": ["The bands are r²SCAN's, corrected by a fit to HSE06's own levels at 46 k-points. Near the edges the fit misses a point that is left out of it by about 12 meV, on average.", "The bands have a gap of 3.42 eV, against a gap of 2.70 eV in r²SCAN with spin–orbit coupling.", "Within 0.3 eV of their top, the valence bands have maxima at the zone-boundary point k = (0.5, 0.5, 0.5) (one valley, shared by 2 bands), at a point near k = (0.29, 0.81, 0) (2 valleys, 0.11 eV lower), at a point near k = (0, 0, 0.19) (2 valleys, in one spin–orbit branch, 0.15 eV lower), at a point near k = (0, 0.38, 0.18) (2 valleys, in one spin–orbit branch, 0.15 eV lower) and further off at other points. Here k is in the reciprocal axes of the conventional cell. Near the valence band's top the fit misses one of HSE06's own levels by 35 meV, so a valley there may be only the fit's, and the holes' masses and coefficients may be well off. Near the conduction band's bottom the fit misses one of HSE06's own levels by 52 meV. Valleys with a barrier of under 15 meV between them count as one. Where the coupling parts the spins, a valley that is named for a point may lie beside it.", "The values without an axis are for grains of all orientations side by side. It can conduct under 5% as well along b as it does at best, so the coefficient there is of little use.", "The highest power factor is sought among the dopings of 10¹⁷ to 10²¹ per cm³ that give the coefficient the carriers' own sign, and leave the Fermi level within 0.5 eV of the gap. At 900 K it is still rising at one of those limits.", "The remaining notes are on the crystal's structure and ground state.", "The ground state's band edges weren't searched for again with spin–orbit coupling, so its gap with that may be too wide.", "Without spin–orbit coupling, a wide gap in r²SCAN of an oxide of Bi is typically within about 10% of the measured edge of absorption."]}, "run_times": {"this_property": ["r²SCAN+SOC single point with band energies, 8 runs (38 atoms, 36 k-points): from 57 s (bands at 4 k-points) to 2.3 min (bands at 44 k-points) on 16 vCPUs (AMD EPYC), summing to 14 min.", "Gaussian-process model of a hybrid's correction to the bands, 4 runs: 2 to 4 s each on 4 vCPUs (Intel Xeon), summing to 11 s.", "HSE06+SOC single point with band energies, 7 runs (38 atoms, 9 k-points, bands at 6 k-points, light settings): 3.6 to 5.7 min each on 32 vCPUs (AMD EPYC), summing to 31 min.", "BoltzTraP2, band interpolation and Boltzmann transport (38 atoms, 50 bands, 150 irreducible k-points): 9 s on 4 vCPUs (Intel Xeon).", "BoltzTraP2, band interpolation and search for valleys (38 atoms, 50 bands, 150 irreducible k-points): 4 s on 4 vCPUs (Intel Xeon).", "Together these used 21 vCPU-hours."]}}